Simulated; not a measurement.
{"formula": "Sc4Co3Zn", "space_group": "P4/mmm", "property": "relaxed structure and formation energy", "method": {"name": "r²SCAN", "program": "dft", "known_error": "On magnetic metals in our tests, it missed measured formation enthalpies by 0.08 eV per atom and volumes by 2% on average. Its competing phases and elements may have used any of our builds. Put on one zero, their energies agreed within 0.13 meV per atom in nine of ten, but about one magnetic run in fifty ended in another state."}, "notes": ["A learned potential took the relaxation's first steps, and DFT finished it. No distortion of lower symmetry was looked for, except any that an order of spins or orbitals brings, so the crystal may be unstable against one.", "The hull is built from a list of measured and predicted phases of these elements, in the same method. Most of those were relaxed by a learned potential and then loosely by DFT, which in a few left the potential's cell as it was.", "In our tests the cohesive energies of 22 transition metals missed by 0.4 eV per atom on average, and a compound carries its elements' errors in proportion.", "The states at the Fermi level are averaged over about 0.1 eV.", "A label such as Co1 counts that element's sites, in the structure's order.", "The formation energy is relative to hcp Sc (ferromagnetic in r²SCAN, unlike the real metal; the moments lower that metal by about 40 meV per Sc atom), ferromagnetic fcc Co (lower in r²SCAN than its usual form) and hcp Zn.", "r²SCAN puts the magnetic metals Cr, Fe and Co too low in energy beside many of their compounds, so one that has been made can seem unstable, most of all where that element is among its competing phases. In our tests, the formation energies of CoSb, Co₂P, Zr₂Co, HfCo₂, FeGe, FeSi and Cr₃Si lay about 0.1 to 0.2 eV per atom above measured ones, but those of Pt's alloys with Cr or Fe (CrPt₃, FePt, FePt₃ and Fe₃Pt) lay about as far below.", "r²SCAN can give a metal moments that are too large, or that the real one lacks, and can choose the wrong order."], "structure": {"cell": {"a": 4.511, "c": 6.461}, "sites": [["Sc", "4i", 0, 0.5, 0.2386], ["Co", "1a", 0, 0, 0], ["Co", "1b", 0, 0, 0.5], ["Co", "1c", 0.5, 0.5, 0], ["Zn", "1d", 0.5, 0.5, 0.5]], "relaxed_in": "r²SCAN", "before_relaxation": {"source": "a calculated one from the Alexandria database", "space_group": "P4/mmm", "cell": {"a": 4.477, "c": 6.43}, "sites": [["Sc", "4i", 0, 0.5, 0.24], ["Co", "1a", 0, 0, 0], ["Co", "1b", 0, 0, 0.5], ["Co", "1c", 0.5, 0.5, 0], ["Zn", "1d", 0.5, 0.5, 0.5]]}}, "values": {"formation_energy_eV_per_atom": -0.315, "energy_above_hull_meV_per_atom": 24, "cohesive_energy_eV_per_atom": 4.29, "band_gap_eV": 0.0, "states_at_fermi_level_per_eV_per_atom": 0.56, "unenhanced_sommerfeld_coefficient_mJ_per_K2_per_mol_of_atoms": 1.31, "density_g_per_cm3": 5.33, "volume_Å3_per_atom": 16.43, "magnetic_order": "ferromagnetic", "kind_of_order_is_decided_in_this_method": true, "net_moment_μB_per_formula_unit": 1.58, "dimensions_of_bonding": 3, "is_polar": false, "nearest_neighbours_Å": {"Sc–Co": 2.73, "Sc–Zn": 2.82}, "neighbours": {"Sc": "6 Co (4 at 2.73 and 2 at 2.82 Å), 2 Zn at 2.82 Å and 6 Sc (1 at 3.08, 4 at 3.19 and 1 at 3.38 Å)", "Co1": "8 Sc at 2.73 Å and 6 Co (4 at 3.19 and 2 at 3.23 Å)", "Co2": "8 Sc at 2.82 Å, 4 Zn at 3.19 Å and 2 Co at 3.23 Å", "Co3": "8 Sc at 2.73 Å, 4 Co at 3.19 Å and 2 Zn at 3.23 Å", "Zn": "8 Sc at 2.82 Å and 6 Co (4 at 3.19 and 2 at 3.23 Å)"}, "lowest_mixture_of_other_formulas": [{"formula": "Sc3Co2Zn", "space_group": "P4/mmm", "share_of_atoms": 0.75, "formation_energy_eV_per_atom": -0.353, "structure_is_from": "OQMD"}, {"formula": "ScCo", "space_group": "Pm-3m", "share_of_atoms": 0.25, "formation_energy_eV_per_atom": -0.295, "structure_is_from": "the Materials Project"}], "energy_above_that_mixture_meV_per_atom": 24}, "notes_on_the_results": {"notes": ["Another structure of this formula, one built by analogy with a form of Sc₄Co₃Cu, in space group P4/mmm too but with its atoms arranged differently, lies 23 meV per atom below the crystal. That structure has a formation energy of −0.338 eV per atom and 16.3 Å³ per atom, and is listed with 8 atoms in its primitive cell. On its own mesh of k-points, that structure's gap is zero in r²SCAN."]}, "run_times": {"relaxation_and_ground_state": ["The learned potential PET-OMat, first guess at the structure, which DFT may not use (8 atoms): 8 s on 4 vCPUs (AMD EPYC).", "r²SCAN single point, 10 runs (8 atoms): from 9 s (72 k-points, spin-polarised) to 27 s (640 k-points, spin-polarised) on 4 vCPUs (AMD EPYC), summing to 2.6 min.", "r²SCAN single point, 10 runs (16 atoms, spin-polarised): from 10 s (180 k-points, light settings) to 35 s (216 k-points, light settings) on 16 vCPUs (AMD EPYC), summing to 3.5 min.", "r²SCAN relaxation, 4 runs (spin-polarised): from 9 s (8 atoms, 294 k-points, 5 steps) to 47 s (16 atoms, 140 k-points, 5 steps) on 16 vCPUs (AMD EPYC), summing to 1.7 min.", "r²SCAN single point with band energies (8 atoms, 640 k-points, bands at 160 k-points, spin-polarised): 13 s on 16 vCPUs (AMD EPYC).", "Together these used 96 vCPU-minutes."]}}